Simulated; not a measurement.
{"formula": "C15H16O2S2", "space_group": "P-1", "property": "effective masses", "method": {"name": "r²SCAN+rVV10 without spin–orbit coupling or phonons, as the bare bands' conductivity masses, averaged over each edge's carriers at 300 K", "program": "The DFT code and BoltzTraP2 26.3.1"}, "notes": ["A carrier's mass is the harmonic mean over directions.", "The distance to the next band is the least at one k-point, among the states within 0.1 eV of the edge.", "Coordinates of k are in the reciprocal axes of the conventional cell.", "The remaining notes are on the crystal's structure and ground state.", "In a crystal of molecules, the gap in r²SCAN+rVV10 was typically 35 to 45% narrower than by G₀W₀ in our tests."], "structure": {"cell": {"a": 7.431, "b": 9.65, "c": 10.456, "alpha": 72.91, "beta": 70.11, "gamma": 74.57}, "sites": [["C", "2i", -0.012, 0.326, 0.0911], ["C", "2i", 0.247, 0.0804, 0.4115], ["C", "2i", 0.2438, 0.3979, 0.4702], ["C", "2i", 0.2455, 0.4893, 0.5474], ["C", "2i", 0.2418, 0.649, 0.5162], ["C", "2i", 0.249, 0.2505, 0.5595], ["C", "2i", 0.2521, 0.1093, 0.5434], ["C", "2i", 0.2528, 0.1272, 0.9466], ["C", "2i", 0.2526, 0.2688, 0.687], ["C", "2i", 0.2542, 0.8848, 0.1399], ["C", "2i", 0.2554, 0.153, 0.8031], ["C", "2i", 0.2589, -0.0089, 0.6575], ["C", "2i", 0.2577, 0.9791, 1.0003], ["C", "2i", 0.2597, 0.0157, 0.7815], ["C", "2i", 0.4851, 0.409, 0.2037], ["H", "2i", 0.0319, 0.585, 0.8581], ["H", "2i", 0.0701, 0.6317, 0.9986], ["H", "2i", 0.0866, 0.761, 0.8357], ["H", "2i", 0.0971, 0.0932, 0.4091], ["H", "2i", 0.1221, 0.8369, 0.1863], ["H", "2i", 0.1158, 0.7008, 0.5889], ["H", "2i", 0.2317, 0.6981, 0.4103], ["H", "2i", 0.2654, 0.881, 0.6477], ["H", "2i", 0.259, 0.9505, 0.2069], ["H", "2i", 0.3189, 0.9672, 0.4047], ["H", "2i", 0.3171, 0.1546, 0.3178], ["H", "2i", 0.3781, 0.7929, 0.1348], ["H", "2i", 0.3735, 0.6705, 0.5258], ["H", "2i", 0.427, 0.521, 0.7893], ["H", "2i", 0.4907, 0.423, 0.0953], ["H", "2i", 0.4611, 0.7069, 0.7567], ["O", "2i", 0.2511, 0.4126, 0.6798], ["O", "2i", 0.263, 0.9099, 0.9016], ["S", "2i", 0.2314, 0.4593, 0.2978], ["S", "2i", 0.2474, 0.2552, 0.037]], "relaxed_in": "r²SCAN+rVV10", "starting_structure": "a measured one from the Crystallography Open Database"}, "values": {"electron_mass_mₑ": 5.2, "electron_masses_by_direction_mₑ": {"at 15° from [111]": 3.5, "at 15° from [01−1]": 4.3, "at 27° from [1−10]": 20}, "electron_density_of_states_mass_mₑ": 7.7, "effective_density_of_conduction_states_at_300_K_per_cm3": 5.4e+20, "conduction_bottom_at": "near k = (−0.16, 0.1, 0.01)", "distance_to_the_next_conduction_band_eV": 0.0, "hole_mass_mₑ": 5.1, "hole_masses_by_direction_mₑ": {"at 4° from [1−10]": 3.1, "at 7° from [111]": 5.0, "at 21° from [11−1]": 14}, "hole_density_of_states_mass_mₑ": 5.1, "effective_density_of_valence_states_at_300_K_per_cm3": 2.9e+20, "valence_top_at": "zone-boundary point k = (0.5, 0.5, 0)", "distance_to_the_next_valence_band_eV": 0.09}, "ground_state": {"method": "r²SCAN+rVV10", "program": "dft", "energy_above_hull_meV_per_atom": 165, "magnetic_order": "none"}, "notes_on_the_results": {"notes": ["The remaining notes are on the crystal's structure and ground state.", "Its volume ends 9% smaller than in the measured structure from which it began. The calculation leaves out thermal and zero-point expansion."], "on_the_method": {"known_error": "We have no test on crystals of molecules or on bands as narrow as its electrons' and holes', whose masses depend strongly on the functional, and whose real carriers often hop as small polarons."}}, "run_times": {"this_property": ["r²SCAN+rVV10 single point with band energies, 6 runs (70 atoms, 18 k-points): from 10 s (bands at 1 k-point) to 81 s (bands at 320 k-points) on 16 vCPUs, summing to 4.9 min.", "BoltzTraP2, band interpolation and Boltzmann transport (70 atoms, 8 bands, 510 irreducible k-points): 6 s on 4 vCPUs (AMD EPYC).", "Together these used 79 vCPU-minutes."]}}